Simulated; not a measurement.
{"fragment": "SiCl2N(C(CH3)(NCH(CH3)2))(CH(CH3)2)", "formula": "SiC8H17N2Cl2", "face": "NiSi(010)", "about": "Part of a network of reactions for the thermal atomic layer deposition of NiSi on itself. The slab was cut from the crystal at rev-vdW-DF2's lattice (a = 5.156, b = 3.364, c = 5.600 Å), and is 6.7 Å thick, with its lowest 40% of atoms held and Ni and Si outermost. In rev-vdW-DF2 its surface energy is 16% above that of the lowest face that was tried, (111), at chemical potentials midway between those of the film's equilibria with its two neighbouring solids. In rev-vdW-DF2's tests of this slab with Cl, CO and an adatom, a finer k-mesh than the energies' moved an energy of adsorption by up to 0.01 eV (0.9%), a wider cell (where the site was the same) by 0.05 eV (3.9%), and more held layers by 0.03 eV (2.3%), where the percentages are of those energies' mean size. Large adsorbates in the wide cell also shift the top atoms sideways, by up to 0.5 Å, which those tests don't cover. ", "method": "Plane-wave PAW DFT. rev-vdW-DF2 made the structures and vibrations, from starts that learned potentials proposed, and r²SCAN+rVV10, optB88-vdW and RPBE are single points on those structures. optB88-vdW is close kin to rev-vdW-DF2, so their agreement shows little, and RPBE has no dispersion, so it binds large fragments too weakly. A star marks what is adsorbed. Each fragment is alone in its cell on a clean face, where a film that grows is crowded and rough. Energies are electronic, with no zero-point energy unless they say so. The slab is Ni60Si60, with its lowest 48 atoms held, in a cell of 1.73 nm² by 25 Å, with a dipole correction. Its k-mesh is 2×2 shifted for structures and 3×3 shifted for energies, which are extrapolated from a Gaussian smearing of 0.2 eV. Each energy had a search for lower electronic states. rev-vdW-DF2's also tested for a magnet, and the other methods have spin only where it found one. Free molecules and solids were relaxed in rev-vdW-DF2 too, in cells and meshes of their own, and each method has one cutoff for them and the slab. Atoms count as bonded within 1.22 times the sum of their covalent radii plus 0.1 Å, and hollows of different stacking aren't told apart. Wavenumbers are with the slab held still, so by the reduced mass the stretch of a bond to one of its atoms is too low, by up to about half where that atom is much the lighter.", "search": "The learned potential PET-MAD relaxed 112 starts, which were made by docking it at random sites. It then tried 96 changes to the lowest. Another learned potential relaxed 144 more starts. DFT relaxed 4 of the proposed structures.", "known_errors": ["Against 9 binding energies of H, O and small molecules on Ru, Rh and Ir, derived from measurements, the mean absolute error was 0.33 eV (29% of the mean size) in rev-vdW-DF2, 0.49 (43%) in r²SCAN+rVV10, 0.33 (29%) in optB88-vdW and 0.29 (25%) in RPBE. In rev-vdW-DF2, all of them were too strong. RPBE's error is mostly that of NH₃ and two alkanes, which it binds too weakly or not at all. In rev-vdW-DF2, 7 differences between them of over 0.2 eV (0.61 on average) were 25% off, and 100% had the right sign. So rev-vdW-DF2 missed our pass mark (0.2 eV and 25%, with differences under 50% off and 85% right in sign). Trends between faces are barely tested. No measured case had a halogen, a precursor or a large ligand, or was on Mo or a compound.", "A random 75 early fragments were searched again, about three times as hard and from another seed. In rev-vdW-DF2 that found a state over 0.1 eV lower (3% of a mean formation energy) in 6 of them, by at most 0.8 eV. The larger ones among them had had about 50 to 65 starts on PET-MAD, where later ones have 112."], "first_starts_that_became_something_else_on_PET-MAD": {"SiClN(C(CH3)(NCH(CH3)2))(CH(CH3)2)* + Cl*": 17, "[CH3][CH]([CH3])[N]1[C]2([CH3])[N]([CH]([CH3])[CH3])[Si]12[Cl]* + Cl*": 8, "[CH3][CH]([CH3])[N]1[C]2([CH3])[N]([CH]([CH3])[CH3])[Si]12([Cl])[Cl]*": 7, "CH3CH(CH3)NCCH3* + SiCl2NCH(CH3)2*": 3, "others": 9}, "formation_energy_eV": {"reaction": "8 CH4(g) + 2 NH3(g) + SiH4(g) + 2 HCl(g) → SiCl2N(C(CH3)(NCH(CH3)2))(CH(CH3)2)* + 13.5 H2(g)", "rev-vdW-DF2": 2.39, "r²SCAN+rVV10": 2.86, "optB88-vdW": 2.16, "RPBE": 7.14, "range": "4.98 eV, 137% of their mean size (0.70 eV without RPBE)", "signs": "agree"}, "in_rev-vdW-DF2": {"bonded": "C to 1 Si; N to 1 Si; N to 1 Ni; Si to 2 Ni", "bonds_to_the_slab_Å": {"C5–Si(s)": [1.99], "N6–Si(s)": [1.77], "N17–Ni(s)": [2.25], "Si28–Ni(s)": [2.22, 2.6]}, "own_bonds_Å": {"C1–C5": 1.53, "C5–N6": 1.47, "N6–C7": 1.51, "C7–C9": 1.53, "C7–C13": 1.53, "C5–N17": 1.57, "N17–C18": 1.51, "C18–C20": 1.53, "C18–C24": 1.53, "N17–Si28": 1.81, "Si28–Cl29": 2.13, "Si28–Cl30": 2.12}, "bader_charge_e": -1.37, "bader_charges_e": {"C1": 0.01, "C5": 0.0, "N6": -1.37, "C7": 0.32, "C9": 0.01, "C13": 0.01, "N17": -1.31, "C18": 0.31, "C20": 0.02, "C24": 0.01, "Si28": 2.06, "Cl29": -0.73, "Cl30": -0.74}, "work_function_eV": {"clean": 5.02, "with_it": 4.51}, "d_band_centre_of_the_bonded_atoms_when_clean_eV": -1.77, "largest_move_of_a_slab_atom_Å": 0.34, "poses_and_their_eV_above_it_on_the_structures_mesh": [["C to 1 Si; N to 1 Si; N to 1 Ni; Si to 2 Ni", 0.0], ["C to 1 Si; N to 1 Si; Si to 2 Ni; Cl to 1 Ni", 0.15], ["C to 1 Si; N to 1 Si; Si to 1 Ni and 1 Si", 0.22]], "structure_Å": "C1 0.00 0.00 2.73; H2 -0.12 -0.35 3.77; H3 0.13 1.09 2.76; H4 0.93 -0.44 2.33; C5 -1.16 -0.39 1.81; N6 -1.26 -1.85 1.66; C7 -0.96 -2.73 2.85; H8 -1.09 -2.10 3.74; C9 0.47 -3.28 2.90; H10 1.23 -2.49 2.84; H11 0.62 -3.83 3.84; H12 0.64 -4.00 2.08; C13 -1.96 -3.88 2.94; H14 -1.81 -4.61 2.12; H15 -3.00 -3.54 2.88; H16 -1.82 -4.43 3.89; N17 -2.54 0.24 2.21; C18 -3.24 -0.45 3.35; H19 -2.85 -1.47 3.32; C20 -2.91 0.16 4.72; H21 -1.83 0.27 4.88; H22 -3.36 1.16 4.83; H23 -3.31 -0.48 5.51; C24 -4.75 -0.59 3.18; H25 -4.98 -1.10 2.23; H26 -5.27 0.37 3.20; H27 -5.14 -1.22 3.99; Si28 -2.57 2.03 1.97; Cl29 -4.43 2.78 2.68; Cl30 -1.33 3.03 3.38; Si(s) -1.05 0.44 0.01; Si(s) -1.23 -2.64 0.08; Ni(s) -3.42 0.38 0.15; Ni(s) -2.01 2.56 -0.10"}, "run_times": ["a search for a fragment's poses with the learned potential PET-MAD (150 atoms): 1,248 s on 16 vCPUs (Intel Xeon).", "relaxations with a learned potential, and not DFT (150 atoms): 40 s on one shared H100.", "rev-vdW-DF2 relaxation of a slab, 5 runs (120 to 150 atoms): 128 to 654 s each on 16 vCPUs (AMD EPYC, Intel Xeon).", "rev-vdW-DF2 single point on a slab, with a search for lower electronic states, 2 runs (120 atoms): 95 to 746 s each on 16 vCPUs (Intel Xeon).", "r²SCAN+rVV10 single point on a slab, with a search for lower electronic states, 2 runs (120 to 150 atoms): 468 to 472 s each on 16 vCPUs (AMD EPYC, Intel Xeon).", "optB88-vdW single point on a slab, with a search for lower electronic states, 2 runs (120 to 150 atoms): 97 to 124 s each on 16 vCPUs (AMD EPYC).", "RPBE single point on a slab, with a search for lower electronic states, 2 runs (120 to 150 atoms): 63 to 119 s each on 16 vCPUs (AMD EPYC, Intel Xeon).", "a run of the DFT code that needed more memory (150 atoms): 461 s on 16 vCPUs (AMD EPYC).", "rev-vdW-DF2 single point on a slab, with a search for lower electronic states (150 atoms): 533 s on 32 vCPUs (AMD EPYC).", "rev-vdW-DF2 force constants of an adsorbate by finite differences in the DFT code, 5 runs (150 atoms): 969 to 2,104 s each on 16 vCPUs (AMD EPYC, Intel Xeon)."]}